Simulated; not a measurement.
{"material": "amorphous Nb₇₆Ti₂₄ oxide", "family": "optical oxide films and glasses", "design": {"base": "Nb", "second": "Ti", "second_percent": 24, "third": null, "third_percent": 0, "fourth": null, "fourth_percent": 0}, "nominal_atomic_percent": {"Nb": 22.49, "O": 70.41, "Ti": 7.1}, "method": "One cell of this glass, which learned potentials quenched from the melt and DFT then relaxed. One cell's values scatter about the glass's. Springs kept the hot anions from pairing. So fast a quench leaves more disorder than a real glass has, and the composition may really crystallise or unmix. VASP then calculated the cells in r²SCAN+rVV10 at one k-point, without spin. A cell counts as relaxed if no force is over 0.15 eV/Å. A learned potential proposes how the ions follow a strain or a field, and directions in which it slides are pinned. That can leave one cell's modulus a fifth too high. The moduli are Voigt's averages, an upper bound. Neighbours are counted within 1.32 times the cation's usual distance to its three nearest anions, and their means are over the cations. The mean bond length averages each kind of bond's median. The formation energy is from the elements' crystals and molecules, whose runs had their own cutoff and k-meshes, with no correction. The electrons' responses are plain r²SCAN's. The spectrum is of independent electrons on a finer mesh, with the empty bands raised by HSE06's shift. Tauc's line is fitted where α is 30,000 to 200,000 per cm, and no gap is given where it ends well below the cells' lowest transitions. The index is at 633 nm, from ε∞ in a finite field, with that spectrum's dispersion.", "check_against_measurements": {"summary": "Against measurements on dense films and bulk glasses of oxides and oxynitrides, this method's mean error, and its root-mean-square error in a change, were: density 1% low and 5% (45 cases); Young's modulus 18% low and 21% (29 cases); index 1% high and 3% (34 cases); dielectric constant κ 3% low and 37% (76 cases); Tauc gap 13% low and 23% (31 cases, and 1 with no value). Over amorphous materials of all sorts, they were 1% high and 2% for 50 bond lengths, and 1% high and 13% for 53 coordination numbers. No formation energy or thermal conductivity was compared.", "properties": {"density": {"bar": "met", "least_change_taken_as_resolved": "12%"}, "Young's modulus": {"bar": "missed, with an error in a change of 21% (23% among films), against a bar of 11% and 64% for predicting no change", "least_change_taken_as_resolved": "26%"}, "refractive index": {"bar": "missed, with an error in a change of 4.1% among films, against a bar of 3.5% and 19% for predicting no change", "least_change_taken_as_resolved": "7%"}, "dielectric constant κ": {"bar": "missed, with an error in a change of 37% (45% among films), against a bar of 15% and 90% for predicting no change", "least_change_taken_as_resolved": "57%"}, "Tauc gap": {"bar": "missed, with an error in a change of 23%, against a bar of 9% and 39% for predicting no change", "least_change_taken_as_resolved": "26%"}, "mean bond length": {"bar": "missed, with an error in a change of 2.7% among films, against a bar of 2% and 22% for predicting no change", "least_change_taken_as_resolved": "4%"}, "mean coordination number": {"bar": "missed, with an error in a change of 13% (15% among films), against a bar of 10% and 69% for predicting no change", "least_change_taken_as_resolved": "17%"}}}, "atoms_in_the_cell": {"Nb": 22, "O": 69, "Ti": 7}, "density_g_per_cm3": 4.057, "youngs_modulus_gpa": 66.242, "mean_coordination": 5.552, "mean_bond_length_angstrom": 1.95, "formation_energy_ev_per_atom": -2.919, "static_dielectric_constant": 23.671, "refractive_index": 2.162, "tauc_gap_ev": 4.211, "bulk_modulus_gpa": 47.775, "shear_modulus_gpa": 26.102, "electronic_dielectric_constant": 4.426, "hse06_gap_between_levels_at_gamma_ev": 4.259, "failures": [], "structure_from_the_learned_potential": {"cubic_cell_side_angstrom": 11.25, "positions_angstrom": {"Nb": [[0.356, 8.279, 8.091], [6.078, 7.498, 10.082], [6.196, 8.775, 2.411], [9.232, 6.643, 2.525], [3.62, 0.307, 2.432], [10.421, 3.473, 10.014], [5.674, 5.465, 1.233], [2.654, 5.023, 1.498], [10.243, 7.342, 5.244], [9.694, 7.011, 10.409], [4.123, 3.508, 7.807], [7.879, 3.653, 1.791], [1.103, 0.01, 7.008], [6.121, 0.819, 8.473], [2.08, 2.813, 4.669], [5.397, 2.464, 11.061], [4.391, 10.211, 10.826], [2.4, 6.479, 4.152], [8.146, 0.555, 2.342], [10.842, 3.192, 2.409], [5.253, 6.492, 6.599], [3.519, 9.046, 8.074]], "O": [[8.97, 2.312, 2.864], [2.823, 10.255, 6.439], [6.667, 3.878, 0.174], [4.314, 11.001, 4.045], [5.888, 7.522, 0.998], [7.674, 5.72, 1.396], [4.54, 1.433, 1.261], [4.249, 3.962, 0.96], [4.431, 8.437, 6.42], [9.177, 8.899, 5.4], [2.547, 4.478, 3.716], [5.53, 0.534, 10.424], [7.632, 0.39, 7.45], [4.442, 9.863, 1.444], [10.269, 0.421, 6.472], [9.097, 6.148, 4.569], [5.27, 8.59, 3.934], [7.808, 7.079, 9.693], [4.239, 6.02, 2.337], [1.984, 10.72, 2.206], [0.256, 3.26, 4.167], [5.146, 7.438, 8.405], [5.273, 5.846, 10.65], [6.418, 4.078, 2.756], [8.665, 11.24, 9.801], [11.005, 11.219, 8.721], [2.854, 0.049, 10.761], [2.875, 1.881, 3.317], [0.854, 6.461, 5.102], [4.179, 2.917, 9.702], [3.918, 6.132, 5.3], [2.103, 7.37, 8.065], [3.08, 3.242, 6.202], [3.041, 4.942, 8.289], [1.051, 3.943, 1.491], [0.168, 1.437, 2.041], [4.703, 10.433, 8.506], [6.181, 9.321, 10.471], [0.241, 10.476, 0.032], [9.438, 10.98, 1.33], [1.41, 1.176, 5.562], [9.045, 8.609, 0.225], [3.649, 8.653, 10.057], [0.706, 4.357, 9.333], [10.559, 7.018, 7.14], [9.516, 5.158, 9.897], [9.59, 2.487, 8.649], [2.604, 8.426, 4.205], [0.284, 6.925, 9.734], [1.934, 1.119, 8.251], [10.551, 7.723, 3.283], [9.523, 4.653, 2.651], [7.826, 7.945, 2.825], [6.761, 6.782, 5.88], [10.109, 8.777, 9.272], [6.684, 2.298, 9.41], [0.491, 1.987, 10.471], [0.283, 9.382, 6.522], [5.494, 4.626, 7.316], [7.18, 1.798, 1.242], [8.33, 0.134, 4.201], [10.242, 6.496, 0.888], [1.792, 6.512, 2.345], [4.975, 1.714, 7.359], [6.738, 10.56, 2.203], [10.872, 10.498, 3.659], [9.737, 3.236, 0.527], [1.742, 9.79, 8.603], [2.475, 5.735, 11.037]], "Ti": [[9.729, 10.073, 10.692], [9.723, 10.596, 5.038], [0.177, 10.924, 1.957], [9.334, 0.735, 8.229], [1.215, 0.489, 9.936], [3.799, 9.448, 4.978], [1.804, 5.783, 9.36]]}}, "structure_relaxed_by_dft": {"cubic_cell_side_angstrom": 11.255, "positions_angstrom": {"Nb": [[0.403, 8.307, 8.171], [6.056, 7.539, 10.087], [6.181, 8.781, 2.39], [9.228, 6.677, 2.596], [3.57, 0.316, 2.428], [10.452, 3.452, 10.02], [5.701, 5.473, 1.194], [2.687, 4.981, 1.567], [10.276, 7.424, 5.291], [9.703, 6.991, 10.458], [4.109, 3.501, 7.784], [7.877, 3.67, 1.808], [1.118, 11.231, 6.967], [6.15, 0.815, 8.466], [2.049, 2.8, 4.666], [5.39, 2.472, 11.062], [4.433, 10.226, 10.857], [2.379, 6.503, 4.155], [8.116, 0.575, 2.325], [10.832, 3.204, 2.393], [5.25, 6.452, 6.578], [3.58, 9.027, 8.072]], "O": [[8.983, 2.301, 2.853], [2.866, 10.259, 6.456], [6.698, 3.896, 0.17], [4.287, 11.025, 4.031], [5.881, 7.518, 0.977], [7.675, 5.73, 1.431], [4.514, 1.382, 1.214], [4.28, 3.934, 0.964], [4.41, 8.406, 6.395], [9.187, 8.968, 5.443], [2.529, 4.5, 3.697], [5.537, 0.539, 10.405], [7.663, 0.42, 7.418], [4.407, 9.859, 1.459], [10.286, 0.428, 6.435], [9.121, 6.218, 4.608], [5.237, 8.588, 3.902], [7.797, 7.081, 9.768], [4.301, 5.983, 2.351], [1.93, 10.723, 2.224], [0.251, 3.255, 4.168], [5.203, 7.446, 8.359], [5.28, 5.852, 10.627], [6.438, 4.034, 2.796], [8.675, 11.241, 9.77], [11.029, 11.156, 8.666], [2.853, 0.002, 10.738], [2.857, 1.918, 3.27], [0.829, 6.468, 5.097], [4.186, 2.907, 9.705], [3.876, 6.125, 5.303], [2.146, 7.381, 8.118], [2.983, 3.272, 6.238], [3.123, 4.976, 8.347], [1.044, 3.955, 1.489], [0.154, 1.44, 2.017], [4.771, 10.409, 8.486], [6.237, 9.352, 10.54], [0.214, 10.484, 0.021], [9.408, 11.014, 1.289], [1.44, 1.14, 5.506], [9.046, 8.604, 0.278], [3.771, 8.623, 10.063], [0.742, 4.343, 9.37], [10.598, 7.07, 7.17], [9.557, 5.147, 9.909], [9.627, 2.473, 8.641], [2.561, 8.455, 4.229], [0.308, 6.923, 9.765], [1.92, 1.098, 8.223], [10.555, 7.784, 3.301], [9.526, 4.665, 2.691], [7.813, 7.963, 2.845], [6.723, 6.776, 5.796], [10.114, 8.758, 9.326], [6.7, 2.298, 9.417], [0.509, 1.951, 10.463], [0.364, 9.347, 6.544], [5.497, 4.575, 7.239], [7.153, 1.802, 1.24], [8.155, 0.195, 4.209], [10.231, 6.481, 0.926], [1.868, 6.549, 2.319], [4.966, 1.708, 7.386], [6.741, 10.543, 2.136], [10.734, 10.59, 3.654], [9.758, 3.235, 0.526], [1.792, 9.784, 8.635], [2.498, 5.706, 11.091]], "Ti": [[9.702, 10.061, 10.714], [9.581, 10.697, 5.021], [0.126, 10.935, 1.948], [9.361, 0.723, 8.208], [1.218, 0.446, 9.917], [3.793, 9.454, 4.969], [1.842, 5.773, 9.423]]}}, "run_times": ["melt and quench on the learned potential PET-MAD-S 1.6 (with VASP's single points, to correct its pressure), 6 runs (98 atoms): 7,742 to 8,270 s each on 4 vCPUs (Intel Xeon).", "r²SCAN+rVV10 relaxation in VASP, 6 runs (98 atoms): 530 to 6,236 s each on 16 vCPUs (AMD EPYC, Intel Xeon).", "r²SCAN response to a field in VASP, 4 runs (98 atoms): 1,900 to 4,990 s each on 16 vCPUs (AMD EPYC, Intel Xeon).", "r²SCAN response to a field in VASP (again, by damped steps, as the Born charges had missed their sum rule), 3 runs (98 atoms): 5,955 to 6,965 s each on 16 vCPUs (AMD EPYC).", "r²SCAN+rVV10 force constants in VASP, 4 runs (98 atoms): 701 to 1,407 s each on 16 vCPUs (AMD EPYC).", "r²SCAN+rVV10 elastic constants in VASP, 6 runs (98 atoms): 934 to 2,077 s each on 16 vCPUs (AMD EPYC, Intel Xeon).", "HSE06 levels in VASP, 4 runs (98 atoms): 229 to 352 s each on 16 vCPUs (AMD EPYC, Intel Xeon).", "r²SCAN optical spectrum in VASP, 4 runs (98 atoms): 582 to 1,031 s each on 16 vCPUs (AMD EPYC, Intel Xeon)."]}